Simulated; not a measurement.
{"formula": "Ca2(O2)Br3", "space_group": "C2/m", "property": "phonon spectrum", "method": {"name": "harmonic phonons by finite displacements in r²SCAN+rVV10", "program": "The DFT code for the forces and phonopy 4.13 for the interpolation, with our own scripts for the force constants and sums", "known_error": "In our tests of r²SCAN on magnetic insulators, mostly with a U, the highest optical frequency at Γ, without any longitudinal shift, was typically 1% from the measured one and at worst 35% (17 crystals), and the entropy, which lacks the spins' part, up to 22% too low (4)."}, "notes": ["The force constants are from frozen waves at 6 distinct wavevectors, on a superlattice that is at least 8 Å across.", "The LO–TO splitting is from Born charges and ε∞ found by perturbation theory with PBEsol, on the crystal as relaxed in PBEsol, so the longitudinal modes and the highest frequency are less sure than the rest.", "On a superlattice under 10 Å across the displacements may be off by 5% or more, since it has few of the long waves on which they rest.", "The sums over the modes are given whether or not the crystal survives to each temperature, and leave out anharmonicity, thermal expansion and the spins' part.", "An instability between the calculated wavevectors could be missed, as could a weak one to a uniform strain.", "The Debye temperature is that of a Debye spectrum with the same mean frequency, and can lie far from the usual one, which rests on the sound waves.", "The dispersion's lines are in the reciprocal axes of the conventional cell, and run from Γ up to the wave that doubles the primitive cell. A point with * is interpolated, which is least sure for the lowest branches, and can make a real mode imaginary. At ζ = 0 the longitudinal modes have their shift for that direction. On a superlattice under 10 Å across, a low mode with * can be off by half or more, as one was in our test of HfVGe.", "Wavevectors q are in the reciprocal axes of the conventional cell.", "The remaining notes are on the crystal's structure and ground state.", "Where the moments lie on non-metals, the gap in r²SCAN+rVV10 can be far narrower than a hybrid functional's.", "r²SCAN+rVV10 can choose the wrong magnetic order, or give one to a crystal that really has none."], "values": {"has_imaginary_modes": false, "highest_frequency_cm-1": 1161, "optical_frequencies_at_gamma_cm-1": [71, 82, 85, 93, 94, 118, 128, 133, 139, 157, 164, 165, 168, 182, 276, 375, 391, 1161], "frequencies_at_zone_boundary_cm-1": {"q = (0, 0, 1/2)": [32, 48, 67, 72, 76, 87, 100, 107, 119, 124, 127, 146, 163, 164, 179, 182, 186, 259, 391, 395, 1159], "q = (1, 0, 0)": [37, 44, 56, 61, 70, 92, 93, 94, 112, 125, 129, 140, 158, 163, 175, 183, 195, 283, 390, 407, 1161], "q = (1/2, 1/2, 1/2)": [40, 45, 67, 74, 85, 90, 100, 100, 116, 135, 142, 145, 145, 158, 165, 205, 214, 260, 375, 399, 1158], "q = (1, 0, 1/2)": [42, 59, 66, 66, 74, 77, 78, 98, 119, 126, 142, 144, 145, 147, 165, 183, 227, 281, 377, 391, 1159], "q = (1/2, 1/2, 0)": [57, 62, 70, 79, 84, 97, 97, 104, 112, 117, 136, 146, 151, 153, 165, 188, 233, 246, 377, 398, 1158]}, "dispersion_cm-1": {"(ζ, 0, 0)": {"ζ = 0": [0, 0, 0, 71, 82, 88, 93, 95, 118, 128, 138, 139, 164, 165, 165, 182, 199, 276, 391, 404, 1161], "ζ = 1/4*": [12, 13, 27, 70, 80, 84, 94, 96, 119, 127, 137, 139, 160, 165, 170, 182, 198, 277, 391, 404, 1161], "ζ = 1/2*": [24, 26, 52, 65, 74, 80, 94, 97, 121, 124, 134, 140, 158, 164, 174, 182, 195, 280, 391, 405, 1161], "ζ = 3/4*": [33, 38, 59, 66, 68, 84, 93, 96, 118, 124, 131, 140, 158, 163, 175, 183, 194, 282, 391, 407, 1161], "ζ = 1": [37, 44, 56, 61, 70, 92, 93, 94, 112, 125, 129, 140, 158, 163, 175, 183, 195, 283, 390, 407, 1161]}, "(0, ζ, 0)": {"ζ = 0": [0, 0, 0, 71, 82, 85, 93, 97, 121, 128, 133, 139, 157, 164, 165, 168, 252, 276, 375, 391, 1161], "ζ = 1/4*": [34, 43, 65, 68, 87, 90, 90, 96, 121, 122, 133, 146, 155, 157, 161, 176, 247, 262, 374, 394, 1160], "ζ = 1/2*": [55, 64, 70, 77, 84, 93, 101, 106, 112, 114, 139, 147, 148, 152, 163, 190, 232, 247, 377, 398, 1158], "ζ = 3/4*": [46, 54, 65, 72, 75, 95, 101, 110, 114, 125, 131, 141, 154, 158, 170, 194, 206, 262, 390, 395, 1160], "ζ = 1": [37, 44, 56, 61, 70, 92, 93, 94, 112, 125, 129, 140, 158, 163, 175, 183, 195, 283, 390, 407, 1161]}, "(0, 0, ζ)": {"ζ = 0": [0, 0, 0, 71, 82, 93, 94, 95, 118, 128, 139, 156, 164, 165, 168, 175, 182, 276, 391, 407, 1161], "ζ = 1/8*": [11, 15, 26, 73, 81, 92, 93, 96, 118, 126, 140, 151, 165, 167, 170, 176, 182, 273, 391, 406, 1161], "ζ = 1/4*": [21, 30, 50, 75, 77, 90, 92, 101, 118, 121, 143, 145, 164, 166, 176, 180, 182, 267, 391, 401, 1160], "ζ = 3/8*": [29, 42, 67, 71, 76, 88, 96, 108, 117, 119, 137, 145, 164, 165, 178, 182, 185, 262, 391, 397, 1159], "ζ = 1/2": [32, 48, 67, 72, 76, 87, 100, 107, 119, 124, 127, 146, 163, 164, 179, 182, 186, 259, 391, 395, 1159]}}, "density_of_states": {"bin_width_cm-1": 100, "percent_of_modes": [35, 41, 10, 9, 0, 0, 0, 0, 0, 0, 0, 5]}, "mean_frequency_cm-1": 200, "mean_frequency_by_element_cm-1": {"Ca": 176, "O": 377, "Br": 98}, "debye_temperature_of_the_mean_frequency_K": 384, "widest_gap_cm-1": 733, "branch_groups": [{"branches": 18, "range_cm-1": [0, 283], "kinetic_energy_percent": {"Br": 50, "Ca": 31, "O": 19}}, {"branches": 2, "range_cm-1": [374, 425], "kinetic_energy_percent": {"O": 83, "Ca": 17}}, {"branches": 1, "range_cm-1": [1158, 1161], "kinetic_energy_percent": {"O": 100}}], "zero_point_energy_meV_per_atom": 37.2, "vibrational_free_energy_meV_per_atom": {"50 K": 36, "100 K": 31, "200 K": 9, "298 K": -24, "600 K": -165, "1000 K": -411}, "vibrational_entropy_J_per_K_mol_atoms": {"50 K": 5.3, "100 K": 14.3, "200 K": 27.5, "298 K": 36.2, "600 K": 52.5, "1000 K": 65.0}, "isochoric_heat_capacity_J_per_K_mol_atoms": {"50 K": 9.3, "100 K": 16.4, "200 K": 21.1, "298 K": 22.5, "600 K": 24.0, "1000 K": 24.6}, "isochoric_specific_heat_at_298_K_J_per_g_K": 0.448, "mean_on_site_force_constant_N_per_m": {"Ca": 90, "O": 261, "Br": 53}, "rms_displacement_along_one_axis_at_298_K_Å": {"Ca": 0.137, "O": 0.151, "Br": 0.134}, "rms_displacement_along_one_axis_at_0_K_Å": {"Ca": 0.058, "O": 0.075, "Br": 0.051}, "rms_displacement_by_axis_at_298_K_Å": {"Ca": {"a": 0.136, "b": 0.12, "c": 0.156}, "O": {"a": 0.155, "b": 0.143, "c": 0.156}, "Br": {"a": 0.131, "b": 0.13, "c": 0.139}}}, "structure": {"cell": {"a": 12.901, "b": 4.291, "c": 5.929, "beta": 93.4}, "sites": [["Ca", "4i", 0.3739, 0, 0.7276], ["O", "4g", 0, 0.3437, 0], ["Br", "2c", 0, 0, 0.5], ["Br", "4i", 0.2758, 0, 0.2475]], "relaxed_in": "r²SCAN+rVV10", "starting_structure": "a calculated one from the Alexandria database"}, "ground_state": {"method": "r²SCAN+rVV10", "program": "dft", "energy_above_hull_meV_per_atom": 53, "magnetic_order": "antiferromagnetic"}, "notes_on_the_results": {"notes": ["The optical frequencies at Γ are without the shift of the longitudinal modes, which takes none above the highest.", "The zone's boundary is listed only where a wave doubles the cell. The softest mode there has 78% of its kinetic energy on Br and 22% on Ca, and moves the atoms mostly along a. Br moves furthest.", "The forces are those of its calculated antiferromagnetic order at 0 K.", "The remaining notes are on the crystal's structure and ground state.", "The crystal's relaxation began in space group P-1 with 7 atoms in the primitive cell, and ended within 0.03 Å of the higher symmetry of space group C2/m."]}, "run_times": {"this_property": ["r²SCAN+rVV10 single point, 63 runs (spin-polarised): from 20 s (14 atoms, 96 k-points) to 2.4 min (28 atoms, 48 k-points) on 16 vCPUs (Intel Xeon), summing to 45 min.", "PBEsol single point (14 atoms, 30 k-points, spin-polarised): 14 s on 4 vCPUs (Intel Xeon).", "PBEsol relaxation, 3 runs (14 atoms, spin-polarised): from 7 s (30 k-points, 2 steps) to 20 s (30 k-points, 14 steps) on 16 vCPUs (Intel Xeon), summing to 43 s.", "PBEsol single point with band energies, 2 runs (14 atoms, 120 k-points, spin-polarised): 16 s (bands at 53 k-points) and 38 s (bands at 126 k-points) on 16 vCPUs (Intel Xeon).", "PBEsol DFPT permittivity and Born charges with their ground state (14 atoms, 80 k-points, further k-points of its own for the field's response, spin-polarised): 50 s on 16 vCPUs (Intel Xeon).", "phonopy, phonon spectrum and thermal properties from given force constants (7 atoms): 3 s on 4 vCPUs (AMD EPYC).", "phonopy, phonon density of states from given force constants (7 atoms): 2 s on 4 vCPUs (AMD EPYC).", "phonopy, phonon dispersion from given force constants (7 atoms): 2 s on 4 vCPUs (AMD EPYC).", "Together these used 13 vCPU-hours."]}}